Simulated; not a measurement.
{"formula": "Cu3MgV4O14", "space_group": "P1", "property": "Bader charges", "method": {"name": "r²SCAN+U (U = 3 eV on Cu and 1 eV on V), with Bader's analysis of the density", "program": "our DFT code", "known_error": "In our tests on over 100 crystals, our DFT code's and VASP's mean charges of an element differed by 0.01 e in the median, and by about 0.3 e at most, in perchlorates, where our DFT code's match a calculation with all the electrons."}, "notes": ["Sites are numbered by element in the order of the structure's list, and are given only where an element's atoms differ by 0.05 e or more.", "A Bader charge is not an oxidation state: in a salt it's usually smaller, and in an alloy it also counts how the atoms share the space.", "Our own script averages the atoms' charges, and gives any maximum of the density on a bond between two like atoms of a non-metal or metalloid to those atoms.", "The remaining notes are on the crystal's structure and ground state.", "In our tests on ten oxides and oxychlorides of divalent Cu, the gap in r²SCAN with a U missed measured ones by 0.4 eV on average, and was from 1.0 too narrow to 0.4 too wide.", "r²SCAN+U can choose the wrong magnetic order, or give one to a crystal that really has none."], "caution": "The crystal's structure or ground state is in some doubt; see the notes after the results.", "structure": {"cell": {"a": 5.535, "b": 5.6, "c": 10.124, "alpha": 104.1, "beta": 103.46, "gamma": 92.88}, "sites": [["Cu", "1a", 0, 0, 0], ["Cu", "1a", 0.1512, 0.8488, 0.5007], ["Cu", "1a", 0.6259, 0.6139, 0.5294], ["Mg", "1a", 0.7972, 0.4954, 0.0369], ["V", "1a", 0.3801, 0.776, 0.2243], ["V", "1a", 0.3841, 0.6824, 0.8008], ["V", "1a", 0.8434, 0.2307, 0.3031], ["V", "1a", 0.9372, 0.228, 0.7271], ["O", "1a", 0.0362, 0.0669, 0.3859], ["O", "1a", 0.0868, 0.7638, 0.1166], ["O", "1a", 0.2097, 0.8718, 0.8791], ["O", "1a", 0.2481, 0.3716, 0.7679], ["O", "1a", 0.3741, 0.7135, 0.3833], ["O", "1a", 0.3963, 0.7431, 0.6409], ["O", "1a", 0.5343, 0.0757, 0.2575], ["O", "1a", 0.5342, 0.5723, 0.1412], ["O", "1a", 0.6691, 0.7128, 0.9094], ["O", "1a", 0.7465, 0.397, 0.6471], ["O", "1a", 0.8497, 0.5166, 0.4099], ["O", "1a", 0.8642, 0.2196, 0.8843], ["O", "1a", 0.9234, 0.2515, 0.151], ["O", "1a", 0.9197, 0.9423, 0.617]], "relaxed_in": "r²SCAN+U (U = 3 eV on Cu and 1 eV on V)", "starting_structure": "a calculated one from the Materials Project"}, "values": {"mean_charges_e": {"Cu": 1.32, "Mg": 1.77, "V": 2.31, "O": -1.07}, "charges_of_unlike_sites_e": {"O1": -1.0, "O2": -1.16, "O3": -0.99, "O4": -1.07, "O5": -1.07, "O6": -1.08, "O7": -1.07, "O8": -1.05, "O9": -1.11, "O10": -0.99, "O11": -1.04, "O12": -1.17, "O13": -1.15, "O14": -1.04}, "mean_basin_volumes_Å3": {"Cu": 10.9, "Mg": 5.0, "V": 7.5, "O": 16.1}}, "ground_state": {"method": "r²SCAN+U", "program": "our DFT code", "energy_above_hull_meV_per_atom": 3, "magnetic_order": "ferrimagnetic", "kind_of_order_is_decided_in_this_method": false}, "notes_on_the_results": {"notes": ["The remaining notes are on the crystal's structure and ground state.", "The magnetic order is undecided, since the lowest states are too close to rank with confidence.", "The gap depends on the order: in r²SCAN+U and on the same k-points, another state, with opposed spins and no net moment, has a gap that is 0.10 eV wider."]}, "run_times": {"this_property": ["Our DFT code, r²SCAN+U single point with Bader charges (22 atoms, 192 k-points, spin-polarised): 2.8 min on 16 vCPUs (AMD EPYC)."]}}